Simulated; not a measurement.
{"formula": "Cs2TlVI6", "space_group": "C2/m", "property": "magnetic ground state among collinear orders", "method": {"name": "r²SCAN+U+rVV10 (U = 1 eV on V)", "program": "dft", "known_error": "On oxides and halides with a U in our tests, it told rightly whether a magnet has a net moment or is an antiferromagnet in 158 of 184, missed measured ordered moments by 0.3 μB on average, and gave an order to 10 of 11 that really have none. Its competing phases and elements may have used any of our builds. Put on one zero, their energies agreed within 0.13 meV per atom in nine of ten, but about one magnetic run in fifty ended in another state."}, "notes": ["The moments are spins alone, and a site's is that within a sphere whose radius is about 0.4 of its atom's shortest bond.", "The values with spin–orbit coupling rest on a further run, with no atom moved and the spins started along c. All the others leave it out.", "In our tests on five chlorides and bromides, the gap in r²SCAN with a U was up to 1.5 eV too narrow.", "With spin–orbit coupling a gap in r²SCAN+U+rVV10 is usually too narrow, so it needn't be nearer the real one than the gap without.", "With a U, an order of the d orbitals can distort a crystal far more than it really does."], "caution": "Some of these results are doubtful; see the notes after them.", "structure": {"cell": {"a": 14.587, "b": 8.345, "c": 8.747, "beta": 125.03}, "sites": [["Cs", "4i", 0.2492, 0, 0.7496], ["Tl", "2a", 0, 0, 0], ["V", "2d", 0, 0.5, 0.5], ["I", "4i", 0.2727, 0, 0.2133], ["I", "8j", 0.0334, 0.2642, 0.311]], "relaxed_in": "r²SCAN+U+rVV10 (U = 1 eV on V)", "starting_structure": "a calculated one from the Alexandria database"}, "values": {"magnetic_order": "antiferromagnetic", "kind_of_order_is_decided_in_this_method": true, "net_moment_μB_per_formula_unit": 0.0, "site_moments_μB": {"V": [2.02, -2.02]}, "with_spin_orbit": {"sizes_of_spin_moments_μB": {"V": 2.03}}, "without_it_on_the_same_k_points": {"sizes_of_spin_moments_μB": {"V": 2.02}}, "list_of_orders": [{"order": "the ground state's order (spins opposed in none of the V–V pairs at 8.35 Å, none at 8.40 Å and all at 8.59 Å)", "energy_meV_per_magnetic_atom": -3.0}, {"order": "spins opposed in none of the V–V pairs at 8.35 Å, all at 8.40 Å and none at 8.59 Å", "energy_meV_per_magnetic_atom": -2.8}, {"order": "spins opposed in all of the V–V pairs at 8.35 Å, half at 8.40 Å and half at 8.59 Å", "energy_meV_per_magnetic_atom": -0.2}, {"order": "spins opposed in none of the V–V pairs at 8.35 Å, all at 8.40 Å and all at 8.59 Å", "energy_meV_per_magnetic_atom": -0.1}, {"order": "parallel spins", "energy_meV_per_magnetic_atom": 0}]}, "ground_state": {"method": "r²SCAN+U+rVV10", "program": "dft", "energy_above_hull_meV_per_atom": 38}, "notes_on_the_results": {"notes": ["By their coarse meshes of k-points, the list's energies can be several meV off.", "The crystal's relaxation began in space group Fm-3m with 10 atoms in the primitive cell, and didn't keep that symmetry.", "Spins are parallel out to 8.40 Å, and opposed in all of the V–V pairs at 8.59 Å and in all at 8.75 Å. The spins form alternating (001) layers, 7.2 Å apart. In the usual cubic axes of the undistorted crystal, they are (111) layers. With its spins parallel, the net moment is 2.00 μB per formula unit, which counts the spin outside the spheres too.", "This is the lowest state found from six collinear starts. The list's distances and energies, per V, are from rougher runs with fewer k-points, on the structure relaxed from parallel spins. With the full k-points, and relaxed only where that promised a gain, this state lies 3.3 meV per V below parallel spins. Relaxing this order promised next to no gain, so its structure is the one to which the parallel start relaxed. The list leaves out the state without moments, which lies at +1848.", "The electrons with a U may settle in several states, and this is the lowest that a search found in this cell. The orbitals with a U have less symmetry than the starting structure, and the atoms were free to follow. A run that starts from free atoms' orbitals, with high parallel spins, ends instead in a metal. That lies 43 meV per atom above the lowest state that a search of the orbitals finds, with both on a starting guess that a learned potential had relaxed and DFT hadn't.", "The ground state's band edges weren't searched for again with spin–orbit coupling, so its gap with that may be too wide."]}}